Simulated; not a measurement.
{"formula": "Ca2Nb2O7", "space_group": "Fd-3m", "property": "spin–orbit splittings at the band edges", "method": {"name": "r²SCAN with spin–orbit coupling", "program": "dft", "known_error": "In our tests on 11 semiconductors with no atom heavier than tellurium, r²SCAN's split-off energies were typically 5% under the measured ones (in Carrier and Wei, arXiv:cond-mat/0403409), while its gaps are usually too narrow, and its spin splittings have had only one test against measurement (Sakano et al., arXiv:1205.3005)."}, "notes": ["The bands, and so the gap, were made self-consistent with spin–orbit coupling, with no atom moved.", "The crystal has an inversion, which with time reversal keeps every level twofold, so no band's spins are split.", "The remaining notes are on the crystal's structure and ground state.", "A real form can lie above another if it is made at high pressure or temperature. DFT can also misrank two forms, as r²SCAN puts rutile above anatase, and hcp Co above bcc.", "The gap in r²SCAN is typically 20 to 30% too narrow, by our tests."], "structure": {"origin_choice": 2, "cell": {"a": 10.435}, "sites": [["Ca", "16c", 0, 0, 0], ["Nb", "16d", 0.5, 0.5, 0.5], ["O", "8a", 0.125, 0.125, 0.125], ["O", "48f", 0.4325, 0.125, 0.125]], "relaxed_in": "r²SCAN", "starting_structure": "a calculated one from the Materials Project"}, "values": {"r²SCAN_gap_without_the_coupling_eV": 1.98, "r²SCAN_gap_with_the_coupling_eV": 1.97, "valence_top_at": "Γ", "conduction_bottom_at": "Γ", "valence_split_off_energy_eV": 0.022, "valence_spin_splitting_meV": 0, "valence_spin_splitting_coefficient_α_eV_Å": 0, "conduction_spin_splitting_meV": 0, "conduction_spin_splitting_coefficient_α_eV_Å": 0}, "measured": ["Measured on Ca2Nb2O7 (phase not stated): band gap 4.3 eV (powder)."], "ground_state": {"method": "r²SCAN", "program": "dft", "energy_above_hull_meV_per_atom": 39, "magnetic_order": "none"}, "notes_on_the_results": {"notes": ["Without the coupling, the valence edge at Γ is a threefold level. With it, the edge there is fourfold, counting spins, and a twofold level lies 22 meV lower, which is the split-off energy.", "Without the coupling, the conduction edge isn't a threefold level that lies clear of the other bands, so it gets no split-off energy.", "The remaining notes are on the crystal's structure and ground state.", "The crystal lies 39 meV per atom above another structure of this formula, in space group Pna2_1."]}, "run_times": {"this_property": ["r²SCAN+SOC single point with band energies (22 atoms, 3×3×3 k-mesh, with a search for the band edges): 37 s on 16 vCPUs (AMD EPYC)."]}}